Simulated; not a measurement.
{"formula": "SrTi0.25Ru0.75O3", "space_group": "Pm-3m", "property": "random alloy", "of": {"alloy": "SrTi1-xRuxO3", "x": 0.75}, "method": {"name": "r²SCAN on a special quasirandom cell of 80 atoms, at 0 K and without the entropy of mixing", "program": "The DFT code, and icet 4.0 for the arrangement", "known_error": "We have no test on such alloys, and in our tests on six alloys of two metals, the mixing energy missed the measured or fitted one by 17 meV per atom on average, and by 48 in Cu–Au."}, "notes": ["In our tests two codes' mixing energies differed by up to 1.3 meV per atom, which here would be 0.03 eV in the interaction parameter.", "In our tests on metals, r²SCAN made strong magnets' moments 14% too large on average, and gave moments to many that have no magnetic order, which can also shift a mixing energy.", "Without a U, r²SCAN's gap in a compound with moments on an open d shell can be several times too narrow, or missing.", "Spin–orbit coupling is left out, though it is strong on Ru, and can change or remove the moments, and with them the order and any gap.", "The cell holds only 4 Ti atoms, so it is a rough stand-in for a random alloy.", "The distances are means over each shared site's 6 nearest atoms.", "Our list of phases has no other structure of this formula, so none was compared."], "values": {"mixing_energy_meV_per_atom": -27.3, "interaction_parameter_eV_per_shared_site": -0.727, "formation_energy_eV_per_atom": -2.41, "net_spin_moment_μB_per_atom": 0.3, "mean_sizes_of_spin_moments_in_atomic_spheres_μB": {"Ru": 1.11, "O": 0.13}, "density_g_per_cm3": 6.15, "volume_Å3_per_atom": 12.06, "volume_above_vegards_law_percent": -0.7, "mean_nearest_neighbour_distances_Å": {"Ti–O": 1.96, "Ru–O": 1.98}}, "structure": {"cell": {"a": 3.922}, "sites": [["Sr", "1a", 0, 0, 0], [{"Ti": 0.25, "Ru": 0.75}, "1b", 0.5, 0.5, 0.5], ["O", "3c", 0, 0.5, 0.5]], "relaxed_in": "r²SCAN", "starting_structure": "one between the relaxed SrTiO3 and SrRuO3, both begun in the structure of SrTiO3, which is a measured one from the Crystallography Open Database"}, "ground_state": {"method": "r²SCAN", "program": "dft", "energy_above_hull_meV_per_atom": 0}, "notes_on_the_results": {"notes": ["The cell has no gap in r²SCAN, so HSE06 wasn't run.", "By a learned potential, SrTiO3 would distort in this structure and gain 3 meV per atom. Its energy and volume leave that out, while the alloy's cell was free to distort, so the mixing energy may be too low, and the departure from Vegard's law may be the distortion's.", "By a learned potential, SrRuO3 would distort in this structure and gain 40 meV per atom. Its energy and volume leave that out, while the alloy's cell was free to distort, so the mixing energy may be too low, and the departure from Vegard's law may be the distortion's.", "Among measured and predicted phases the hull is of SrRuO3 (Pnma) and Sr2TiRuO6 (Fm-3m), and lies 26 meV per atom below the end members in this structure, from which the mixing energy is taken. The alloy lies below that hull.", "The mixing energy takes the end members on the cell's own k-points, and would be −27.1 meV per atom with them on their usual meshes. In our tests on small cells of metals, the k-points left errors of up to 4 meV per atom in the mixing energy.", "The cell's spins were started in the ferromagnetic order that was found for SrRuO3. No other start was tried, so a lower state may exist, and a real alloy's spins may be disordered. The mixing energy is taken from each end member's own lowest state, which for SrTiO3 has no moments.", "The structure is the supercell's average, in SrTiO3's symmetry, and the atoms lie up to 0.32 Å from its sites. A learned potential took the relaxation's first steps, and DFT finished it.", "The formation energy is relative to fcc Sr (ferromagnetic in r²SCAN, unlike the real metal; the moments lower it by about 8 meV per atom), hcp Ru, ω-Ti (lower in r²SCAN than its usual form) and O₂ molecules."]}, "run_times": {"this_property": ["r²SCAN single point, 15 runs: from 1 s (5 atoms, 500 k-points, light settings) to 17 s (20 atoms, 128 k-points, spin-polarised, light settings) on 4 vCPUs, summing to 92 s.", "r²SCAN single point, 2 runs (spin-polarised): 13 s (10 atoms, 810 k-points) and 24 s (20 atoms, 512 k-points) on 16 vCPUs (AMD EPYC).", "r²SCAN single point (80 atoms, 5×5×5 k-mesh, spin-polarised): 24 min on 32 vCPUs (AMD EPYC).", "r²SCAN relaxation, 2 runs (5 atoms): 11 s (128 k-points, 3 steps) and 12 s (686 k-points, spin-polarised, 5 steps) on 4 vCPUs.", "r²SCAN relaxation, 3 runs (spin-polarised): from 18 s (10 atoms, 294 k-points, 5 steps) to 2.5 h (80 atoms, 60 k-points, 7 steps) on 16 vCPUs, summing to 2.5 h.", "r²SCAN single point with band energies, 3 runs (5 atoms): from 5 s (128 k-points, bands at 4 k-points) to 13 s (2,048 k-points, bands at 140 k-points, spin-polarised) on 4 vCPUs, summing to 25 s.", "The learned potential PET-MAD, first guess at the structure, which DFT may not use (5 atoms): 21 s on 4 vCPUs (Intel Xeon).", "The learned potential PET-OMat, relaxations of the shaken end members, with the choice of their supercell (80 atoms): 99 s on 4 vCPUs (Intel Xeon).", "icet and the learned potential PET-OMat, search for a special quasirandom structure, and its relaxation to start DFT from (80 atoms): 64 s on 4 vCPUs (Intel Xeon).", "Together these used 54 vCPU-hours.", "Its runs, timed or not, include those on its pure end members."]}}